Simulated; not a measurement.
{"formula": "Pr2Te4O11", "space_group": "C2/c", "property": "the gap in a hybrid whose share of exact exchange follows the crystal's screening", "method": {"name": "a dielectric-dependent hybrid, starting from the crystal as relaxed in r²SCAN", "program": "dft", "run_in": "DD-r²SCANH", "in_general": "DD-r²SCANH is r²SCAN with a share 1/ε∞ of exact exchange at every range. Elements beyond Ni bring spin–orbit coupling, except beside some lanthanides. Zero-point motion, narrowing wide gaps by up to 1 eV, is omitted. Allowing for both, over 39 solids (Riemelmoser et al., 2026, Nat. Commun. 17, 8323) its mean error was 0.1 eV for gaps under 4.5 eV and 0.4 above. HSE06 rivals it only below 2 eV. The DFT code gives the permittivity and the levels, and our own scripts find the band edges among them.", "caveats": ["This hybrid has no fitted number, but its authors chose r²SCAN as its base by agreement with measured band gaps, and this crystal may have been among those compared.", "Our PAW files hold the 4f electrons of Pr in the core, as those of a trivalent ion, so its 4f moments and levels are left out unless a method treats that shell by name."]}, "notes": ["The DFT code calculated the crystal as relaxed in r²SCAN, with no atom moved, in the dielectric-dependent hybrid DD-r²SCANH, which here is r²SCAN with 23.5% exact exchange at every range.", "The 4f electrons of Pr are held in the core, so this is the gap between the other bands, and any 4f level inside it is missed. The hybrid's stated error wasn't measured on such crystals.", "The DFT code can't include spin–orbit coupling with that core, and with Te present the coupling may narrow the gap, by anything from next to nothing to some tenths of an eV or more."], "values": {"band_gap_by_DD-r²SCANH_in_eV": 5.57, "excess_of_the_least_direct_gap_over_the_band_gap_by_DD-r²SCANH_in_eV": 0.18, "electronic_permittivity_by_r²SCAN": 4.26}, "structure": {"cell": {"a": 12.756, "b": 5.283, "c": 16.475, "beta": 105.44}, "sites": [["Pr", "8f", 0.1178, 0.2449, 0.0375], ["Te", "8f", 0.1184, 0.2261, 0.7011], ["Te", "8f", 0.1319, 0.2205, 0.3727], ["O", "4e", 0, 0.6522, 0.25], ["O", "8f", 0.0255, 0.0953, 0.6008], ["O", "8f", 0.0734, 0.3765, 0.4531], ["O", "8f", 0.1456, 0.45, 0.1716], ["O", "8f", 0.2073, 0.0389, 0.9421], ["O", "8f", 0.2515, 0.4312, 0.3727]], "relaxed_in": "r²SCAN", "starting_structure": "a measured one from the Crystallography Open Database"}, "notes_on_the_results": {"notes": ["That share is the inverse of the electronic permittivity, which by perturbation theory in r²SCAN is 4.26, the mean of the principal values 3.75, 4.18 and 4.85.", "Band gap in DD-r²SCANH, without spin–orbit coupling: 5.57 eV, indirect, from Γ to a point near k = (0, 0.4, 0). The least direct gap is 5.75 eV, at a point near k = (1, 0.34, 0). Here k is in the reciprocal axes of the conventional cell."]}, "run_times": {"this_calculation": ["r²SCAN DFPT permittivity and Born charges with their ground state (34 atoms, 25 k-points, 160-point k-mesh for the field's response in a reduced basis): 22 min on 16 vCPUs (Intel Xeon).", "r²SCAN-based global hybrid single point with band energies (34 atoms, 15 k-points, bands at 10 k-points): 6.0 min on 16 vCPUs (AMD EPYC).", "Together these used 7.5 vCPU-hours."]}}